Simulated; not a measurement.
{"property": "XPS core-level shifts at a defect", "host": "monoclinic HfO₂", "formula": "HfO2", "space_group": "P2_1/c", "defect": "Os on a site of Hf", "symbol": "Os_Hf(-2)", "charge": -2, "series": ["Core-level shifts of the host's atoms around a guest on a site of Hf in monoclinic HfO₂"], "method": "Every value is calculated by DFT, and not measured, in the plane-wave PAW program VASP 6.6.1. The cell has 144 sites, on a lattice from r²SCAN in our DFT code, with one mean-value k-point, a cutoff of 410 eV and the PAW files Hf_sv_GW, O and Os_pv. The start is the lowest state of this charge in an earlier search of many sites, shapes and spins, in r²SCAN and HSE06. Its relaxation is in the meta-GGA r²SCAN, as a closed shell. That state's bonds, charges and core levels are used to choose at most three atoms, within 5.5 Å of the defect. On that structure, r²SCAN, the screened hybrid HSE06 and the GGA PBEsol give each one's binding energy as the difference of two total energies (ΔSCF), without and with a whole core hole. Its electron leaves the cell, the valence electrons relax, and the atoms and the other core electrons are held. The hole has no spin, and there is no spin–orbit coupling. Such an energy holds a constant of the PAW file, so only its shift is given, from a reference in the same supercell. Our own code aligns each cell with the perfect one by its far atoms' core levels, and takes out the potential of a charged defect's images, as Kumagai and Oba's point charges (Phys. Rev. B 89, 195205) in the crystal's calculated static permittivity. Bader charges are from critic2, with the smooth valence density summed in the whole density's basins, so they can differ from all-electron ones. The warm-ups start from neutral atoms' density, which in a charged cell draws a harmless warning from VASP's mixer (BRMIX).", "definitions": "A positive shift is to a higher binding energy. It's that between two peaks of one sample, with one Fermi level, in the limit of few defects. A defect that moves the Fermi level also moves all the peaks together, which isn't counted. A charged defect's own potential is counted, with no screening by free carriers or by a nearby defect of the other sign. The initial-state part is from the Kohn–Sham core level in the ground state, and the screening part is the rest, which is negative where the electrons screen the hole better than at the reference. The final state is the one that an SCF with a closed shell reached, and there are no satellites, widths or intensities. Few atoms lie beside a dilute defect, so a shift doesn't show that its peak could be seen. A small v is a vacancy.", "lab_check": "This method missed its lab check, whose mark was a mean miss of 25%. On 36 shifts of a host's atom with one or two known bonds changed, r²SCAN's mean miss was 0.63 eV, or 56% of the measured shifts' mean size (59% in HSE06 and 52% in PBEsol). Of the 34 that were measured at 0.3 eV or more, it gave 33 the right sign and 1 almost no shift, but it gave the smaller shift of Si–H in silicon the wrong sign. All are lines of O, C, Si, Ge or As, so no metal's line was checked, and none was measured at a lone defect in a bulk crystal. They are of the same bond at a surface, at an interface or in a film, where its strain, screening and charge differ. Our shift was too large in 13 of the 14 where our defect was charged (mostly O–H), and too small in 15 of the 22 where it was neutral. On 6 shifts between two forms of a guest, mostly in heavily doped or implanted samples, r²SCAN's mean miss was 2.55 eV (89%), with every sign right. Most of that miss is from two shifts in SiO₂ between forms of opposite charge, which it made about 2.5 times too large.", "known_error": "In our tests in r²SCAN, a cell about twice as large moved 35 shifts at 16 charged defects by a mean 0.02 eV (1.5% of their mean size) and at most 0.08, and 12 shifts at 6 neutral ones by a mean 0.04 eV (6%) and at most 0.15, at a deep defect in silicon. A cutoff of 600 eV with harder PAW files for the light elements moved 20 shifts by a mean 0.01 eV (0.7%). Like atoms' core levels in the perfect cells differ by up to 0.04 eV, and mostly by under 0.01, so a shift of under 0.1 eV means little. Searching 47 defects again, with three times the random moves, found a state that was over 0.1 eV lower at 5 of their 154 stable charges (3%), all in oxides.", "notes": ["Os's own line isn't given, as this defect is the reference for Os's other forms in this crystal.", "In our tests on a few gas molecules, this PAW file for Hf, with its frozen core, made Hf 4f shifts from the HfO₂ molecule's line about 0.3 eV (19%) larger than all-electron ΔSCF's in PySCF."], "lines": [{"line": "O 1s", "atom": "O7", "which": "the O whose bonds the defect changes most, or one of several such, which is on or near a site of its own, 2.3 Å from the nearest part of the defect", "neighbours_in_r²SCAN": "3 Hf at 2.12 to 2.23 Å and 1 Os at 2.33 Å", "Bader_charge_in_r²SCAN_e": -1.3, "against": "the line of O on the same kind of site in the perfect crystal", "shift_eV": {"r²SCAN": -0.87, "HSE06": -0.92, "PBEsol": -0.75}, "shift_from_the_mean_line_of_all_its_sites_eV": {"r²SCAN": -0.62, "HSE06": -0.66, "PBEsol": -0.51}, "agreement_between_methods": "The three methods agree on the sign. They span 0.17 eV, or 20% of their mean size.", "parts_in_r²SCAN_eV": {"initial_state": -0.62, "screening": -0.25}, "alignment_and_images_included_in_r²SCAN_eV": -0.41, "reference_sites_in_r²SCAN": [{"is_this_atom's": true, "share": 0.5, "neighbours": "4 Hf at 2.14 to 2.25 Å", "Bader_charge_e": -1.35, "shift_from_the_mean_eV": 0.24}, {"share": 0.5, "neighbours": "3 Hf at 2.04 to 2.14 Å", "Bader_charge_e": -1.29, "shift_from_the_mean_eV": -0.24}]}, {"line": "O 1s", "atom": "O9", "which": "of the O at and around the defect, the one with the largest initial-state shift, which is on or near a site of its own, 2.9 Å from the nearest part of the defect", "neighbours_in_r²SCAN": "3 Hf at 2.06 to 2.11 Å", "Bader_charge_in_r²SCAN_e": -1.3, "against": "the line of O on the same kind of site in the perfect crystal", "shift_eV": {"r²SCAN": -1.12, "HSE06": -1.18, "PBEsol": -1.06}, "shift_from_the_mean_line_of_all_its_sites_eV": {"r²SCAN": -0.88, "HSE06": -0.92, "PBEsol": -0.82}, "agreement_between_methods": "The three methods agree on the sign. They span 0.12 eV, or 11% of their mean size.", "parts_in_r²SCAN_eV": {"initial_state": -1.05, "screening": -0.07}, "alignment_and_images_included_in_r²SCAN_eV": -0.41, "reference_sites_in_r²SCAN": [{"is_this_atom's": true, "share": 0.5, "neighbours": "4 Hf at 2.14 to 2.25 Å", "Bader_charge_e": -1.35, "shift_from_the_mean_eV": 0.24}, {"share": 0.5, "neighbours": "3 Hf at 2.04 to 2.14 Å", "Bader_charge_e": -1.29, "shift_from_the_mean_eV": -0.24}]}, {"line": "Hf 4f", "atom": "Hf18", "which": "of the Hf at and around the defect, the one with the largest initial-state shift, which is on or near a site of its own, 3.9 Å from the nearest part of the defect", "neighbours_in_r²SCAN": "7 O at 1.96 to 2.27 Å", "Bader_charge_in_r²SCAN_e": 2.6, "against": "the line of Hf in the perfect crystal", "shift_eV": {"r²SCAN": -0.92, "HSE06": -0.84, "PBEsol": -0.89}, "agreement_between_methods": "The three methods agree on the sign. They span 0.08 eV, or 9% of their mean size.", "parts_in_r²SCAN_eV": {"initial_state": -0.63, "screening": -0.29}, "alignment_and_images_included_in_r²SCAN_eV": -0.4, "reference_sites_in_r²SCAN": [{"neighbours": "7 O at 2.04 to 2.25 Å", "Bader_charge_e": 2.65}]}], "structure_in_r²SCAN": {"shape": "One Os lies 0.37 Å from a 7-fold site of Hf, with 6 O at 2.03 to 2.33 Å.", "largest_force_eV_per_Å": 0.03, "triplet_above_the_closed_shell_at_this_structure_and_k_point_eV": 1.54, "nearest_and_most_shifted_atoms": {"columns": "atom, x, y and z (Å from the defect's middle), Bader charge (e), and initial-state shift (eV; Hf 4f and O 1s) from its own site in the perfect crystal, or for one of the defect's own atoms from its reference", "rows": ["Os1 0.000 0.000 0.000 +1.24 –", "O2 1.739 -1.038 -0.170 -1.21 -0.12", "O3 0.710 0.943 1.692 -1.20 -0.02", "O4 1.031 1.579 -1.020 -1.23 -0.50", "O5 -1.193 -1.552 0.898 -1.29 -0.19", "O6 -1.754 1.234 0.668 -1.32 -0.45", "O7 -0.753 -1.324 -1.763 -1.30 -0.62", "Hf8 2.248 -0.348 1.718 +2.57 -0.56", "O9 -1.419 1.311 -2.171 -1.30 -1.05", "Hf10 -2.702 -0.321 1.812 +2.64 -0.38", "Hf11 -0.585 2.314 2.277 +2.62 -0.51", "O12 1.155 -1.849 2.552 -1.30 -0.33", "Hf13 -2.272 -2.439 -0.784 +2.64 -0.41", "Hf14 -2.283 2.643 -0.786 +2.65 -0.46", "O15 -3.505 -0.994 -0.044 -1.29 -0.36", "Hf16 0.306 2.188 -2.905 +2.63 -0.53", "Hf17 -1.882 -0.295 -3.371 +2.64 -0.51", "Hf18 2.841 -2.529 -0.809 +2.60 -0.63", "O19 4.001 -1.471 0.834 -1.36 -0.52"]}, "primitive_cell_Å": ["5.1136 0.0000 -0.0068", "0.0000 5.1816 0.0000", "-0.8647 0.0000 5.2237"], "supercell_matrix": [[-1, 2, -1], [1, 2, 1], [2, -1, -1]], "nearest_image_Å": 12.4}, "run_times": ["r²SCAN relaxation in VASP, with core levels and a triplet's single point (144 atoms): 862 s on 16 vCPUs (Intel Xeon).", "r²SCAN relaxation of the perfect cell in VASP, with core levels and Bader charges (144 atoms): 341 s on 16 vCPUs (AMD EPYC).", "r²SCAN single point in VASP, and its Bader charges in critic2, 2 runs (144 atoms): 274 to 345 s each on 16 vCPUs (AMD EPYC, Intel Xeon).", "r²SCAN single points without a core hole and with each, in VASP, from a semilocal warm-up, 3 runs (144 atoms): 580 to 987 s each on 16 vCPUs (AMD EPYC).", "HSE06 single point without a core hole, in VASP, from a semilocal warm-up, 2 runs (144 atoms): 1,096 to 1,920 s each on 16 vCPUs (Intel Xeon).", "HSE06 single point with a core hole, in VASP, from a semilocal warm-up, 6 runs (144 atoms): 1,254 to 2,012 s each on 16 vCPUs (AMD EPYC, Intel Xeon).", "PBEsol single points without a core hole and with each, in VASP, from a semilocal warm-up, 3 runs (144 atoms): 370 to 743 s each on 16 vCPUs (AMD EPYC, Intel Xeon).", "PBEsol single point without a core hole, in VASP, from a semilocal warm-up (144 atoms): 222 s on 16 vCPUs (AMD EPYC)."]}